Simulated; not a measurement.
{"formula": "Ca2BN2F", "space_group": "Pnma", "property": "relaxed structure and formation energy", "method": {"name": "r²SCAN", "program": "dft", "known_error": "On compounds other than oxides and halides in our tests, it missed measured formation enthalpies by 0.06 eV per atom and volumes by 1.6% on average. Its competing phases and elements may have used any of our builds. Put on one zero, their energies agreed within 0.13 meV per atom in nine of ten, but about one magnetic run in fifty ended in another state."}, "notes": ["A learned potential took the relaxation's first steps, and DFT finished it. No distortion of lower symmetry was looked for, except any that an order of spins or orbitals brings, so the crystal may be unstable against one.", "The hull is built from a list of measured and predicted phases of these elements, in the same method. Most of those were relaxed by a learned potential and then loosely by DFT, which in a few left the potential's cell as it was.", "A label such as Ca1 counts that element's sites, in the structure's order.", "The formation energy is relative to fcc Ca, α-rhombohedral B, N₂ molecules and F₂ molecules.", "Our list of phases has no other structure of this formula, so none was compared.", "The gap in r²SCAN is typically 20 to 30% too narrow, by our tests."], "values": {"formation_energy_eV_per_atom": -2.102, "energy_above_hull_meV_per_atom": 0, "cohesive_energy_eV_per_atom": 5.57, "band_gap_eV": 3.44, "gap_is_direct": true, "least_direct_gap_eV": 3.44, "density_g_per_cm3": 2.76, "volume_Å3_per_atom": 13.84, "magnetic_order": "none", "dimensions_of_bonding": 3, "is_polar": false, "nearest_neighbours_Å": {"B–N": 1.32, "Ca–N": 2.33, "Ca–F": 2.34}, "neighbours": {"Ca1": "5 N (2 at 2.38, 1 at 2.48 and 2 at 2.62 Å) and 1 F at 2.45 Å [CaN₅F octahedron, uneven bonds, angles 84 to 101°]", "Ca2": "3 N (1 at 2.33 and 2 at 2.56 Å) and 3 F (2 at 2.34 and 1 at 2.37 Å) [CaN₃F₃ octahedron, uneven bonds, angles 75 to 109°]", "B": "2 N at 1.32 and 1.35 Å (177° apart)", "N1": "1 B at 1.35 Å and 5 Ca (1 at 2.48, 2 at 2.56 and 2 at 2.62 Å)", "N2": "1 B at 1.32 Å and 3 Ca (1 at 2.33 and 2 at 2.38 Å)", "F": "4 Ca (2 at 2.34, 1 at 2.37 and 1 at 2.45 Å)"}, "shortest_distances_of_other_pairs_Å": {"Ca–B": 2.83, "Ca–Ca": 3.54}, "lowest_mixture_of_other_formulas": [{"formula": "Ca3B2N4", "space_group": "Cmce", "share_of_atoms": 0.75, "formation_energy_eV_per_atom": -1.361, "structure_is_from": "the Materials Project"}, {"formula": "CaF2", "space_group": "Fm-3m", "share_of_atoms": 0.25, "formation_energy_eV_per_atom": -4.245, "structure_is_from": "the Materials Project"}], "energy_above_that_mixture_meV_per_atom": -20}, "measured": ["Measured: density 2.745 g/cm³ (orthorhombic, from X-ray cell).", "Measured: volume 13.91 Å³/atom (diffraction)."], "structure": {"cell": {"a": 9.151, "b": 3.649, "c": 9.948}, "sites": [["Ca", "4c", 0.0255, 0.25, 0.1568], ["Ca", "4c", 0.1755, 0.25, 0.5261], ["B", "4c", 0.2355, 0.25, 0.8246], ["N", "4c", 0.1533, 0.25, 0.9368], ["N", "4c", 0.3215, 0.25, 0.7178], ["F", "4c", 0.4593, 0.25, 0.105]], "relaxed_in": "r²SCAN", "before_relaxation": {"source": "a calculated one from the Materials Project", "space_group": "Pnma", "cell": {"a": 9.241, "b": 3.678, "c": 10.03}, "sites": [["Ca", "4c", 0.0271, 0.25, 0.1563], ["Ca", "4c", 0.1765, 0.25, 0.5256], ["B", "4c", 0.2353, 0.25, 0.8235], ["N", "4c", 0.1536, 0.25, 0.9356], ["N", "4c", 0.3208, 0.25, 0.7167], ["F", "4c", 0.4593, 0.25, 0.1055]]}}, "notes_on_the_results": {"notes": ["Through its 5 N and 1 F, Ca1 shares edges with 7 Ca, and corners with 5 Ca (Ca–F/N–Ca 109 to 179°). Through its 3 N and 3 F, Ca2 shares edges with 7 Ca, and corners with 5 Ca (Ca–F/N–Ca 109 to 179°). That count leaves out B.", "The relaxed crystal is itself among the listed phases, one from the Materials Project, and the Materials Project or the COD lists a sample in its space group.", "No moments survive from a start with parallel spins.", "The band gap is direct, at Γ."]}, "run_times": {"relaxation_and_ground_state": ["r²SCAN single point (24 atoms, 32 k-points, spin-polarised): 21 s on 4 vCPUs (Intel Xeon 6975P-C).", "r²SCAN single point (24 atoms, 126 k-points): 8 s on 16 vCPUs (AMD EPYC).", "r²SCAN relaxation (24 atoms, 32 k-points, 5 steps): 8 s on 16 vCPUs (AMD EPYC).", "r²SCAN single point with band energies, 2 runs (24 atoms, 32 k-points): 13 s (bands at 15 k-points) and 51 s (bands at 66 k-points) on 4 vCPUs.", "Together these used 9.9 vCPU-minutes."]}}